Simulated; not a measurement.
{"formula": "K4SrU3O12", "space_group": "Im-3m", "property": "Seebeck coefficient against doping and temperature", "of": {"carriers": "electrons"}, "method": {"name": "Boltzmann equation at a constant relaxation time, on r²SCAN's bands with spin–orbit coupling", "program": "The DFT code and BoltzTraP2 26.3.1", "known_error": "In our only tests with gaps over 1 eV in r²SCAN, on three oxides and TiCoSb, whose gaps reach 2.2 eV, it fell short of all 14 measured coefficients, typically by a third."}, "notes": ["BoltzTraP2 interpolated the bands from 29 k-points that symmetry leaves distinct, and misses further points near the edges by about 2 meV.", "Each mass is that of one parabolic band with as many electrons and the same conductivity or Seebeck coefficient.", "While one sign of carrier conducts, the coefficient depends on how the relaxation time changes with energy, and not on its length. The second set of values has scattering in proportion to the density of states, which in doped crystals missed measurements by more, nearly always falling short, and sometimes had the wrong sign.", "Doping only moves the Fermi level in the static crystal's bands, which is crude at 10²¹ per cm³. Phonon drag and polarons are left out, and whether the crystal can be so doped or so heated isn't calculated.", "The remaining notes are on the crystal's structure and ground state.", "Where empty 5f levels set the gap, that in r²SCAN can be far narrower than a hybrid functional's, and we haven't tested it against measurement.", "With spin–orbit coupling a gap in r²SCAN is usually too narrow, so it needn't be nearer the real one than the gap without."], "caution": "Some of these results are doubtful; see the notes after them.", "values": {"net_doping_per_cm3": [1e+18, 1e+19, 1e+20, 1e+21], "seebeck_coefficient_microvolt_per_K": {"300 K": [-767, -568, -370, -175], "600 K": [-846, -648, -450, -255], "900 K": [-874, -702, -504, -308]}, "seebeck_coefficient_with_scattering_by_density_of_states_microvolt_per_K": {"300 K": [-723, -526, -328, -142], "600 K": [-896, -699, -502, -319], "900 K": [-880, -784, -587, -393]}, "conductivity_over_relaxation_time_1e18_per_ohm_m_s": {"300 K": [0.0011, 0.011, 0.11, 0.97], "600 K": [0.00067, 0.0067, 0.066, 0.62], "900 K": [0.00057, 0.0056, 0.056, 0.55]}, "undoped_seebeck_coefficient_microvolt_per_K": {"900 K": 983}, "undoped_seebeck_coefficient_with_scattering_by_density_of_states_microvolt_per_K": {"900 K": 993}, "undoped_conductivity_over_relaxation_time_1e18_per_ohm_m_s": {"900 K": 0.00033}, "undoped_carriers_of_each_sign_per_cm3": {"900 K": 2.1e+16}, "fermi_level_above_the_conduction_band_bottom_eV": {"300 K": [-0.18, -0.12, -0.06, 0.0], "600 K": [-0.42, -0.3, -0.18, -0.06], "900 K": [-0.67, -0.49, -0.31, -0.13]}, "conductivity_mass_in_electron_masses": {"300 K": [25, 25, 25, 29], "600 K": [42, 42, 43, 45], "900 K": [50, 50, 50, 52]}, "seebeck_mass_in_electron_masses": {"300 K": [8.3, 8.3, 8.2, 7.7], "600 K": [7.7, 7.7, 7.7, 7.6], "900 K": [7.8, 7.8, 7.8, 7.8]}, "highest_power_factor_over_relaxation_time_1e10_W_per_m_K2_s": {"300 K": 3.0, "600 K": 4.0, "900 K": 5.2}, "doping_at_that_power_factor_per_cm3": {"300 K": 8e+20, "600 K": 1e+21, "900 K": 1e+21}, "seebeck_coefficient_at_that_power_factor_microvolt_per_K": {"300 K": -191, "600 K": -255, "900 K": -308}, "gap_of_these_bands_eV": 1.75}, "structure": {"cell": {"a": 8.702}, "sites": [["K", "8c", 0.25, 0.25, 0.25], ["Sr", "2a", 0, 0, 0], ["U", "6b", 0, 0.5, 0.5], ["O", "12d", 0.25, 0, 0.5], ["O", "12e", 0.2785, 0, 0]], "relaxed_in": "r²SCAN", "starting_structure": "a measured one from the Crystallography Open Database"}, "ground_state": {"method": "r²SCAN", "program": "dft", "energy_above_hull_meV_per_atom": 0, "magnetic_order": "none"}, "notes_on_the_results": {"notes": ["The undoped crystal's own electrons and holes change the coefficient by 10 μV/K or more up to 10¹⁸ per cm³ at 900 K, and the second set's often at heavier doping and lower temperature too. Those values hang on the gap, and on giving electrons and holes the same relaxation time. r²SCAN usually makes a gap too narrow.", "The electrons are so heavy that they may hop rather than move in bands, which the calculation assumes.", "The bands have a gap of 1.75 eV, against a gap of 2.34 eV without spin–orbit coupling. r²SCAN puts empty f bands too low and filled ones too high, so these results would be unreliable if the narrow f bands of U lay near a band edge, which this calculation doesn't tell.", "Within 0.3 eV of their bottom, the conduction bands have minima at H (one valley), at Γ (one valley, 0.07 eV higher), at Γ (one valley, 0.11 eV higher), at P (2 valleys, 0.13 eV higher) and further off at other points. Valleys with a barrier of under 15 meV between them count as one.", "The electrons are so heavy that their band is probably the f band of U, so these values are unreliable.", "The undoped values hang on the gap, and the coefficient above all on the assumption that electrons and holes have the same relaxation time. At 900 K they hold only for a perfect crystal, since a real one's defects can outnumber so few carriers. At 900 K the coefficient can be tens of μV/K off, since the sums count no state over 18 kT from the Fermi level. At 300 and 600 K the gap is too wide for the sums to give them.", "The highest power factor is sought among the dopings of 10¹⁷ to 10²¹ per cm³ that give the coefficient the carriers' own sign, and leave the Fermi level within 0.5 eV of the gap. At 600 and 900 K it is still rising at one of those limits."]}, "run_times": {"this_property": ["r²SCAN+SOC single point with band energies, 3 runs (20 atoms, 3×3×3 k-mesh): from 12 s (bands at 8 k-points) to 31 s (bands at 43 k-points) on 16 vCPUs (AMD EPYC), summing to 57 s.", "BoltzTraP2, band interpolation and Boltzmann transport (20 atoms, 17 bands, 29 irreducible k-points): 5 s on 4 vCPUs (AMD EPYC).", "BoltzTraP2, band interpolation and search for valleys (20 atoms, 17 bands, 29 irreducible k-points): 3 s on 4 vCPUs (AMD EPYC).", "Together these used 16 vCPU-minutes."]}}